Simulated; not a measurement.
{"formula": "Zr8Sn4CN3", "space_group": "P-3m1", "property": "optical response and colour of a metal", "method": {"name": "r²SCAN", "program": "dft", "known_error": "In our tests on 21 metals, its reflectance near 633 nm missed the measured one by 4 percentage points in the median, but by 19 to 28 in copper, TiN and AuAl₂, and in an earlier test by 38 in VN."}, "notes": ["The spectrum is that of independent particles, without local fields or spin–orbit coupling. The free electrons' damping isn't calculated, but taken as 0.1 eV. The transitions between bands are smeared by 0.1 eV, and their lifetimes, which would smooth peaks and dips, are left out.", "A reflectance is a flat surface's at normal incidence, and the colour is that of its mirror reflection in daylight. They and ε are means over polarisations. The film is free-standing and has that mean ε, and the sunlight is AM1.5G. The sphere is far smaller than the wavelength, and a value for a range is a mean over photon energy. The dip is the lowest clear local minimum from 390 to 750 nm, and its place is only rough.", "The lowest plasmon is taken as the first energy at which ε₁ rises through zero with an ε₂ under 2, or under 5 if that zero is sharp. The strongest peak of energy loss can lie far higher. Over 8 eV ε₁ often grazes zero, so the plasmon can be many eV wide, and another zero could have counted. Its energy hasn't been tested against measurement."], "values": {"unscreened_plasma_energy_of_free_electrons_eV": 4.87, "least_unscreened_plasma_energy_over_polarisations_eV": 2.27, "polarisation_of_plasmon_and_onset": "across c", "lowest_plasmon_eV": 14.75, "interband_onset_eV": null, "reflectance_percent": {"450 nm": 54, "550 nm": 51, "633 nm": 49, "650 nm": 49}, "permittivity_at_633_nm": {"ε1": 3.4, "ε2": 17}, "dip_in_reflectance": {"wavelength_nm": 630, "reflectance_percent": 49}, "interband_ε2": {"0.5 eV": 61, "0.75 eV": 36, "1 eV": 30, "1.25 eV": 21, "1.5 eV": 16, "2 eV": 17, "3 eV": 13, "5 eV": 9.0}, "colour_CIELAB": {"L*": 77, "a*": -2, "b*": -3, "C*": 3}, "sunlight_absorbed_by_an_opaque_piece_percent": 41, "daylight_through_a_10_nm_film_percent": 23, "width_of_hyperbolic_range_eV": 0.0, "absorption_of_a_small_sphere_in_water_um2_per_um3": {"400 to 700 nm": 15, "700 to 1350 nm": 6.4}, "mean_interband_ε2_from_800_to_2500_nm": 31}, "structure": {"cell": {"a": 3.323, "c": 29.271}, "sites": [["Zr", "2d", "1/3", "2/3", 0.0432], ["Zr", "2d", "1/3", "2/3", 0.2081], ["Zr", "2d", "1/3", "2/3", 0.5425], ["Zr", "2d", "1/3", "2/3", 0.7068], ["Sn", "2d", "1/3", "2/3", 0.3753], ["Sn", "2d", "1/3", "2/3", 0.874], ["C", "1a", 0, 0, 0], ["N", "1b", 0, 0, 0.5], ["N", "2c", 0, 0, 0.2505]], "relaxed_in": "r²SCAN", "starting_structure": "a calculated one, made by putting other elements into a structure from the Materials Project or the Crystallography Open Database and relaxing it with the learned potential PET-OMat"}, "ground_state": {"method": "r²SCAN", "program": "dft", "energy_above_hull_meV_per_atom": 43, "magnetic_order": "none"}, "notes_on_the_results": {"notes": ["The DFT code found the electrons' ground state again for the spectrum, with its own PAW datasets, at the structure that an earlier build had relaxed. The spectrum's ε₁ includes, at each photon energy, the part from the empty bands above those that are summed, and from the atoms' cores where their datasets allow that.", "The free electrons' plasma energy is 4.87 eV (5.7 across c and 2.3 along c). The plasmon is given for light polarised across c, where the crystal conducts best. That polarisation's ε₁ first rises through zero at 1.92 eV, but with an ε₂ of 16 that is too damped to count as a plasmon. The lowest zero that is sharp, or has little loss, is the plasmon at 14.75 eV.", "Up to 8 eV, the mean ε₂ of the transitions between bands has local peaks of 20 at 2.4 eV and 8.5 at 6.7 eV. For light polarised across c, the ε₂ of the transitions between bands is already over 1 at 0.3 eV, the lowest energy that is looked at, so no onset is given. A clear window, in which it stays under 1 just above the plasmon, is looked for only where the plasmon lies under 5 eV.", "At 633 nm, depending on the polarisation, it reflects 50% across c and 47% along c, a contrast of 3 points.", "The absorption of a small sphere of it in water has no strong, clear peak between 0.5 and 5 eV, but rises to 54 μm² per μm³ by 5 eV. The sphere's plasmon needs ε₁ near −3.5 and a small ε₂.", "From 3.13 eV to 5.56 eV, ε₁ is negative for one polarisation and positive for another, and that is the widest of several such stretches. But to count as hyperbolic it has to be larger in size than ε₂ in both, and no such range is 0.05 eV wide. Within that stretch it comes nearest at 5.00 eV, where ε is −2.3 + 8.4i across c and 2.8 + 10i along c.", "ε₁ only grazes zero at the plasmon of 14.75 eV, so a small change in ε₁ would remove that crossing. At energies just above the plasmon it stays under 0.02, and it turns negative again at 14.82 eV. Its widest positive stretch after that is from 15.88 eV to the spectrum's end, at 23.65 eV."]}, "run_times": {"this_property": ["r²SCAN single point with independent-particle optics (16 atoms, 338 k-points, 127 empty bands, k·p interpolation between the k-points): 2.2 min on 16 vCPUs (Intel Xeon)."]}}